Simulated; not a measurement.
{"property": "hyperfine couplings of a paramagnetic defect, as ESR and ENDOR would see them", "host": "wurtzite GaN", "formula": "GaN", "defect": "Li on a site of Ga next to Sc on a site of Ga", "symbol": "Li_Ga–Sc_Ga", "charge": -1, "spin_S": "1/2", "method": "Every coupling is calculated by DFT, and not measured, in the plane-wave PAW program VASP 6.6.1 (a patched build), with the tensors as in Szász, Hornos, Marsman and Gali (Phys. Rev. B 88, 075202). Each is under its method's name: the screened hybrid HSE06; DD-PBE0, an unscreened hybrid with a share of 1/ε∞ = 0.184 of exact exchange (with ε∞ from r²SCAN in our DFT code); the meta-GGA r²SCAN; or the GGA PBEsol. With less exact exchange a trapped carrier tends to spread further. The cell has 156 sites, on r²SCAN's lattice from our DFT code, with the Γ point alone, a cutoff of 435 eV and the PAW files Ga_d_GW, Li_sv_GW, N and Sc_sv. The starting structure and the spin came from an earlier search over sites, shapes and spins, in r²SCAN and HSE06 in our DFT code. HSE06 relaxed it at that spin, aiming at forces under 0.05 eV/Å. Each method was then made self-consistent at that one structure and spin, from HSE06's orbitals. To show the one k-point's error, which is probably smaller in the hybrids, PBEsol was also run on a 2×2×2 Monkhorst–Pack mesh. The contact term includes VASP's perturbative term for the core's polarisation at N and Sc, which VASP finds with a GGA's potential in every method. It leaves out the frozen core's polarisation at Ga. The calculation is scalar-relativistic, with no spin–orbit coupling, and so has no g shift and no orbital term. It has no vibrations either. Nuclear spins, moments and abundances are from EasySpin's table, after Stone (IAEA INDC(NDS)-0658 and 0650).", "lab_check": "For nuclei other than transition-metal guests' own, the method passed its check against 73 measured couplings of 45 centres: HSE06's median error in a coupling's size was 7%, with 65 within 30%. DD-PBE0's was 7%, r²SCAN's 10% and PBEsol's 19%. HSE06's median error in 16 measured quadrupole couplings' sizes was 8%, and 58 of 71 centres had the point group of their source's model. Signs weren't checked, and many of the measured values were read from abstracts or from others' tables. Another 8 measured centres have no finished calculation.", "known_error": "In tests in HSE06 on a few centres, the largest coupling of the atom with the most spin changed by up to 7% in a cell twice as large (5 centres, in SiC, AlN, Si₃N₄ and HfO₂), by up to 3% with a higher cutoff and finer grids (9 centres), and by under 1% when relaxed further (10). In the first two of those tests, weaker couplings changed by up to 11% and 6%. All of those were at the Γ point. For five more centres in smaller cells of InGaZnO₄, In₂O₃ and ZnO, three of them at a mean-value point, the higher cutoff and finer grids changed none by over 4%. In narrower gaps the spin reaches further, and the errors are larger: for Se⁺ in Si, in PBEsol, 512 sites on a mesh changed the nearest Si's coupling by about 20%, and a weaker one by over a factor of two. Each PAW file was tested on a few small radicals or free ions, against all-electron X2C in PySCF in the same functional, with the coupling's operator by our own code. Each isotope below has VASP's error in a for the worst test with s-like spin, and for the worst with pure p or d spin, whose a comes from polarisation alone, where there was such a test. Those errors are percentages of the all-electron HSE06 value, and a positive one lies on the side away from zero. With p or d spin, much of r²SCAN's and PBEsol's difference from HSE06 in a is this error in the core's treatment, so b and the atoms' spins compare the functionals more fairly. The field gradients weren't tested in that way. Quadrupole couplings of B, Zn, Ga, Ge and In may be somewhat off. Searching 61 defects again, with three times the random moves, found a lower state at 7 of their 183 stable charges (4%).", "definitions": "Couplings are for H = S·A·I, with the state's whole spin S, and include the sign of the isotope's magnetic moment. The isotropic part a is the contact term. The axial part b is half of the dipolar principal value of largest size, so an axial tensor has a + 2b along its axis and a − b across it. At g = 2, 28.0 MHz splits a line by 1 mT. Vzz is the electric field gradient's principal value of largest size, and η is |Vxx − Vyy|/|Vzz|. In the methods other than HSE06, b and Vzz are from the principal values whose axes lie nearest to HSE06's. An atom's spin is the net spin, in electrons, of all the space that is nearer to it than to any other atom, so a vacancy's is shared among its neighbours. The parts by angular momentum are those within its PAW sphere, which misses much of a diffuse orbital and can take in some of a neighbour's. Places are in Å from the defect's middle. They and the axes are in the Cartesian frame of the primitive cell below. A small v is a vacancy.", "notes": ["The quadrupole coupling of Li may be somewhat too large. "], "structure_in_HSE06": {"in_words": "One Sc lies on a 4-fold site of Ga, with 4 N at 1.99 to 2.11 Å. One Li lies on a 4-fold site of Ga, with 4 N at 1.95 to 2.36 Å. Those two atoms are 3.02 Å apart.", "atoms_as_element_x_y_z_spin": ["Sc 0.72 -0.51 1.23 0.00", "Li -0.72 0.51 -1.23 0.02", "N -0.85 2.33 -1.93 0.02", "N -0.96 0.45 0.73 0.03", "N 0.82 -0.57 -1.87 0.02", "N 0.75 -2.50 0.66 0.00", "N 2.45 0.47 0.66 0.00", "N 0.75 -0.52 3.34 0.00", "N -2.64 -0.63 -1.97 0.79"]}, "spin_on_all_atoms_by_element": {"HSE06": {"Ga": -0.02, "Li": 0.02, "N": 0.99, "Sc": 0.0}, "DD-PBE0": {"Ga": -0.01, "Li": 0.02, "N": 0.99, "Sc": 0.0}, "r²SCAN": {"Ga": -0.02, "Li": 0.02, "N": 1.0, "Sc": 0.0}, "PBEsol": {"Ga": 0.0, "Li": 0.02, "N": 0.97, "Sc": 0.01}, "PBEsol on the mesh": {"Ga": 0.01, "Li": 0.02, "N": 0.97, "Sc": 0.01}}, "isotopes": {"⁷Li": {"I": "3/2", "γ/2π_MHz/T": 16.548, "Q_barn": -0.04, "natural_abundance_percent": 92.41, "tests_on_radicals": {"with s-like spin": {"all_electron_a_in_HSE06_MHz": 385, "VASP's_error_percent": {"HSE06": -5, "r²SCAN": -7, "PBEsol": -4}}}}, "⁴⁵Sc": {"I": "7/2", "γ/2π_MHz/T": 10.359, "Q_barn": -0.22, "natural_abundance_percent": 100.0, "tests_on_radicals": {"with pure d spin": {"all_electron_a_in_HSE06_MHz": -230, "VASP's_error_percent": {"HSE06": 3, "r²SCAN": -24, "PBEsol": 4}}, "with s-like spin": {"all_electron_a_in_HSE06_MHz": 1569, "VASP's_error_percent": {"HSE06": -4, "r²SCAN": 1, "PBEsol": -4}}, "VASP's_error_in_b_in_HSE06_percent": 13}}, "¹⁴N": {"I": "1", "γ/2π_MHz/T": 3.078, "Q_barn": 0.02044, "natural_abundance_percent": 99.632, "tests_on_radicals": {"with s-like spin": {"all_electron_a_in_HSE06_MHz": 127, "VASP's_error_percent": {"HSE06": 2, "r²SCAN": 13, "PBEsol": 5}}, "with pure p spin": {"all_electron_a_in_HSE06_MHz": 26.2, "VASP's_error_percent": {"HSE06": 6, "r²SCAN": 67, "PBEsol": 22}}, "VASP's_error_in_b_in_HSE06_percent": 3}}, "⁶⁹Ga": {"I": "3/2", "γ/2π_MHz/T": 10.248, "Q_barn": 0.171, "natural_abundance_percent": 60.108, "tests_on_radicals": {"with s-like spin": {"all_electron_a_in_HSE06_MHz": 1783, "VASP's_error_percent": {"HSE06": -1, "r²SCAN": -3, "PBEsol": 0}}, "with pure p spin": {"all_electron_a_in_HSE06_MHz": -310, "VASP's_error_percent": {"HSE06": 22, "r²SCAN": 31, "PBEsol": 5}}, "VASP's_error_in_b_in_HSE06_percent": -2}}}, "about_the_shells": "No symmetry was imposed on the runs. The approximate point group has those of the crystal's operations that keep the nearby atoms within 0.07 Å (0.2 Å in a flexible network, if its bonds match), and the main spins and their couplings within 15%, in HSE06 or on a mesh if one was run. Spins and tensors are averaged over it, since the supercell and its k-point often have less symmetry than the defect. Where they split like nuclei by more than that, the group found is too low. A shell is the nuclei of one element that lie about as far from the defect's middle and whose principal values match within about 5% of the largest, by symmetry or by chance. Its values are their mean, and its place, neighbours and axis are those of one of them. Only the defect's own atoms, those with the most spin and the most strongly coupled are given, and none that lies nearly as close to the defect's image in the next cell. The values are for one frozen structure, whose spin can be gathered on fewer atoms than ESR finds. A real centre that hops or tunnels between like distortions shows their average, and one on another of the host's sites may differ.", "approximate_point_group": "C1", "shells": [{"nucleus": "⁷Li", "count": 1, "role": "the defect's own", "place_Å": "-0.72 0.51 -1.23", "from_the_nearest_atom_with_the_most_spin_Å": 2.36, "neighbours": "4 N at 1.95 to 2.36 Å", "spin_on_each_atom": {"HSE06": 0.022, "DD-PBE0": 0.021, "r²SCAN": 0.018, "PBEsol": 0.017, "PBEsol on the mesh": 0.018}, "spin_in_its_sphere_in_HSE06": {"s": -0.001, "p": 0.002}, "isotropic_a_MHz": {"HSE06": -5.87, "DD-PBE0": -6.5, "PBEsol": -3.83, "PBEsol on the mesh": -3.78}, "axial_b_MHz": {"HSE06": 2.84, "DD-PBE0": 2.68, "r²SCAN": 2.45, "PBEsol": 1.74, "PBEsol on the mesh": 1.82}, "principal_values_in_HSE06_MHz": [-8.78, -8.65, -0.19], "axis_of_b_in_HSE06": "0.81 0.49 0.33", "quadrupole_coupling_eQVzz/h_MHz": {"HSE06": -0.37, "DD-PBE0": -0.36, "r²SCAN": -0.36, "PBEsol": -0.29, "PBEsol on the mesh": -0.3}, "η_in_HSE06": 0.15}, {"nucleus": "⁴⁵Sc", "count": 1, "role": "the defect's own", "place_Å": "0.72 -0.51 1.23", "from_the_nearest_atom_with_the_most_spin_Å": 4.65, "neighbours": "4 N at 1.99 to 2.11 Å", "spin_on_each_atom": {"HSE06": 0.002, "DD-PBE0": 0.002, "r²SCAN": 0.003, "PBEsol": 0.006, "PBEsol on the mesh": 0.005}, "spin_in_its_sphere_in_HSE06": {"p": 0.001, "d": 0.001}, "isotropic_a_MHz": {"HSE06": 0.7, "DD-PBE0": 0.92, "r²SCAN": 1.51, "PBEsol": 1.03, "PBEsol on the mesh": 0.71}, "core's_part_of_a_in_HSE06_MHz": -0.21, "axial_b_MHz": {"HSE06": 0.63, "DD-PBE0": 0.83, "r²SCAN": 1.12, "PBEsol": 1.63, "PBEsol on the mesh": 1.96}, "principal_values_in_HSE06_MHz": [1.95, 0.32, -0.17], "axis_of_b_in_HSE06": "0.69 -0.67 -0.28", "quadrupole_coupling_eQVzz/h_MHz": {"HSE06": 13.6, "DD-PBE0": 13.6, "r²SCAN": 13.4, "PBEsol": 13.2, "PBEsol on the mesh": 12.9}, "η_in_HSE06": 0.94}, {"nucleus": "¹⁴N", "count": 1, "role": "the one with the most spin in HSE06", "place_Å": "-2.64 -0.63 -1.97", "neighbours": "3 Ga at 1.94 to 1.95 Å and 1 Li at 2.36 Å", "spin_on_each_atom": {"HSE06": 0.788, "DD-PBE0": 0.749, "r²SCAN": 0.702, "PBEsol": 0.522, "PBEsol on the mesh": 0.543}, "spin_in_its_sphere_in_HSE06": {"s": 0.02, "p": 0.517}, "isotropic_a_MHz": {"HSE06": 29.1, "DD-PBE0": 25.9, "r²SCAN": 48.9, "PBEsol": 16.1, "PBEsol on the mesh": 16.5}, "core's_part_of_a_in_HSE06_MHz": -36.9, "axial_b_MHz": {"HSE06": 36.5, "DD-PBE0": 35.0, "r²SCAN": 33.2, "PBEsol": 24.0, "PBEsol on the mesh": 25.0}, "principal_values_in_HSE06_MHz": [102, -7.43, -7.36], "axis_of_b_in_HSE06": "0.82 0.48 0.33", "quadrupole_coupling_eQVzz/h_MHz": {"HSE06": 4.34, "DD-PBE0": 4.03, "r²SCAN": 3.57, "PBEsol": 1.96, "PBEsol on the mesh": 2.14}, "η_in_HSE06": 0.03}, {"nucleus": "⁶⁹Ga", "count": 1, "place_Å": "-2.42 -2.41 -1.23", "from_the_nearest_atom_with_the_most_spin_Å": 1.94, "neighbours": "4 N at 1.93 to 1.95 Å", "spin_on_each_atom": {"HSE06": -0.006, "DD-PBE0": -0.005, "r²SCAN": -0.007, "PBEsol": -0.002, "PBEsol on the mesh": -0.002}, "spin_in_its_sphere_in_HSE06": {"s": -0.006, "p": -0.011, "d": 0.009}, "isotropic_a_MHz": {"HSE06": -100, "DD-PBE0": -95.8, "r²SCAN": -99.6, "PBEsol": -71.9, "PBEsol on the mesh": -71.0}, "axial_b_MHz": {"HSE06": -0.69, "DD-PBE0": -0.89, "r²SCAN": -0.62, "PBEsol": -1.49, "PBEsol on the mesh": -1.41}, "principal_values_in_HSE06_MHz": [-102, -100, -99.5], "axis_of_b_in_HSE06": "-0.48 0.21 0.85", "quadrupole_coupling_eQVzz/h_MHz": {"HSE06": 13.3, "DD-PBE0": 13.0, "r²SCAN": 12.3, "PBEsol": 11.3, "PBEsol on the mesh": 11.2}, "η_in_HSE06": 0.24}, {"nucleus": "⁶⁹Ga", "count": 1, "place_Å": "-4.07 0.44 -1.23", "from_the_nearest_atom_with_the_most_spin_Å": 1.94, "neighbours": "4 N at 1.93 to 1.95 Å", "spin_on_each_atom": {"HSE06": -0.006, "DD-PBE0": -0.005, "r²SCAN": -0.007, "PBEsol": -0.002, "PBEsol on the mesh": -0.002}, "spin_in_its_sphere_in_HSE06": {"s": -0.006, "p": -0.011, "d": 0.009}, "isotropic_a_MHz": {"HSE06": -99.7, "DD-PBE0": -95.1, "r²SCAN": -98.5, "PBEsol": -71.7, "PBEsol on the mesh": -73.0}, "axial_b_MHz": {"HSE06": -0.59, "DD-PBE0": -0.78, "r²SCAN": -0.46, "PBEsol": -1.33, "PBEsol on the mesh": -1.46}, "principal_values_in_HSE06_MHz": [-101, -99.4, -98.7], "axis_of_b_in_HSE06": "-0.03 -0.59 0.81", "quadrupole_coupling_eQVzz/h_MHz": {"HSE06": 13.7, "DD-PBE0": 13.4, "r²SCAN": 12.7, "PBEsol": 11.6, "PBEsol on the mesh": 11.8}, "η_in_HSE06": 0.24}, {"nucleus": "⁶⁹Ga", "count": 1, "place_Å": "-2.42 -0.51 -3.91", "from_the_nearest_atom_with_the_most_spin_Å": 1.95, "neighbours": "4 N at 1.92 to 1.95 Å", "spin_on_each_atom": {"HSE06": -0.004, "DD-PBE0": -0.003, "r²SCAN": -0.005, "PBEsol": 0.0, "PBEsol on the mesh": 0.0}, "spin_in_its_sphere_in_HSE06": {"s": -0.005, "p": -0.01, "d": 0.01}, "isotropic_a_MHz": {"HSE06": -93.4, "DD-PBE0": -89.6, "r²SCAN": -94.9, "PBEsol": -68.1, "PBEsol on the mesh": -68.8}, "axial_b_MHz": {"HSE06": 2.75, "DD-PBE0": 2.69, "r²SCAN": 2.41, "PBEsol": 2.55, "PBEsol on the mesh": 2.55}, "principal_values_in_HSE06_MHz": [-97.4, -94.9, -87.9], "axis_of_b_in_HSE06": "0.66 0.37 -0.65", "quadrupole_coupling_eQVzz/h_MHz": {"HSE06": 14.2, "DD-PBE0": 13.5, "r²SCAN": 12.1, "PBEsol": 9.25, "PBEsol on the mesh": 9.65}, "η_in_HSE06": 0.66}, {"nucleus": "⁶⁹Ga", "count": 1, "place_Å": "-5.62 -2.35 -1.26", "from_the_nearest_atom_with_the_most_spin_Å": 3.51, "neighbours": "4 N at 1.94 to 1.95 Å", "spin_on_each_atom": {"HSE06": -0.002, "DD-PBE0": -0.002, "r²SCAN": -0.002, "PBEsol": -0.001, "PBEsol on the mesh": -0.001}, "spin_in_its_sphere_in_HSE06": {"s": -0.001, "p": -0.001}, "isotropic_a_MHz": {"HSE06": -9.84, "DD-PBE0": -10.4, "r²SCAN": -13.1, "PBEsol": -13.0, "PBEsol on the mesh": -12.7}, "axial_b_MHz": {"HSE06": 0.47, "DD-PBE0": 0.47, "r²SCAN": 0.52, "PBEsol": 0.49, "PBEsol on the mesh": 0.47}, "principal_values_in_HSE06_MHz": [-10.5, -10.2, -8.91], "axis_of_b_in_HSE06": "0.85 0.49 -0.18", "quadrupole_coupling_eQVzz/h_MHz": {"HSE06": 1.6, "DD-PBE0": 1.55, "r²SCAN": 1.56, "PBEsol": 1.48, "PBEsol on the mesh": 1.59}, "η_in_HSE06": 0.39}, {"nucleus": "¹⁴N", "count": 1, "place_Å": "-4.03 -3.28 -1.90", "from_the_nearest_atom_with_the_most_spin_Å": 2.99, "neighbours": "4 Ga at 1.95 to 1.96 Å", "spin_on_each_atom": {"HSE06": 0.044, "DD-PBE0": 0.047, "r²SCAN": 0.05, "PBEsol": 0.052, "PBEsol on the mesh": 0.049}, "spin_in_its_sphere_in_HSE06": {"s": 0.002, "p": 0.033}, "isotropic_a_MHz": {"HSE06": 4.13, "DD-PBE0": 3.71, "r²SCAN": 4.79, "PBEsol": 2.74, "PBEsol on the mesh": 2.82}, "core's_part_of_a_in_HSE06_MHz": -2.44, "axial_b_MHz": {"HSE06": 2.53, "DD-PBE0": 2.68, "r²SCAN": 2.84, "PBEsol": 2.75, "PBEsol on the mesh": 2.58}, "principal_values_in_HSE06_MHz": [9.19, 1.61, 1.6], "axis_of_b_in_HSE06": "0.60 0.80 0.07", "quadrupole_coupling_eQVzz/h_MHz": {"HSE06": 0.15, "DD-PBE0": 0.17, "r²SCAN": 0.17, "PBEsol": 0.16, "PBEsol on the mesh": 0.13}, "η_in_HSE06": 0.54}], "agreement_between_methods": {"about": "Each is against HSE06. The overlap is 1 − Σ|s − s′|/Σ(|s| + |s′|) over all atoms, and is 1 where their spins are the same. The counts and the mean are over the shells above that have a principal value of 5 MHz or more in HSE06, and the mean is of the changes' sizes, in the principal value whose axis lies nearest to that of HSE06's largest.", "DD-PBE0": {"overlap_of_the_atoms'_spins": 0.96, "shells_with_the_same_sign_of_a": "7 of 7", "same_strongest_shell": false, "mean_change_in_the_largest_principal_value_percent": 4}, "r²SCAN": {"overlap_of_the_atoms'_spins": 0.91, "shells_with_the_same_sign_of_a": "6 of 6", "same_strongest_shell": true, "mean_change_in_the_largest_principal_value_percent": 10}, "PBEsol": {"overlap_of_the_atoms'_spins": 0.74, "shells_with_the_same_sign_of_a": "7 of 7", "same_strongest_shell": false, "mean_change_in_the_largest_principal_value_percent": 27}}, "host_crystal": {"space_group": "P6_3mc", "primitive_cell_Å": ["3.1839 0.0000 0.0000", "-1.5920 2.7574 0.0000", "0.0000 0.0000 5.1846"], "supercell_matrix": [[3, -1, 1], [-2, -3, 2], [1, -2, -2]], "nearest_image_Å": 12.6}, "run_times": ["a rough start in PBEsol or PBEsol+U, an HSE06 relaxation, and the couplings in HSE06 and then in the three other methods, and in PBEsol on a mesh, in VASP (156 atoms): 7,571 s on 32 vCPUs (AMD EPYC)."]}